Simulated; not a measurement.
{"material": "amorphous Ta₈₀Ni₂₀", "nominal_atomic_percent": {"Ni": 20.0, "Ta": 80.0}, "how_its_cells_were_made": "The learned potential PET-MAD-S 1.6 cooled 6 melts of about 100 atoms (starting temperature 2600 to 2800 K) at 21 to 63 K/ps, with its pressure corrected to DFT's, to 45% of their starting temperature, and then to 300 K in a few ps. VASP, in r²SCAN at one k-point, without spin, then relaxed each glass's atoms and volume at 0 K. So fast a quench leaves more disorder than a real glass has, and the composition may really crystallise or unmix.", "cell": "Number 3 of 6. One cell's values scatter about the glass's.", "atoms_in_the_cell": {"Ni": 20, "Ta": 80}, "structure": {"method": "A learned potential's quench, relaxed in r²SCAN by VASP.", "cubic_cell_side_angstrom": 11.922, "positions_angstrom": {"Ni": [[10.27, 11.13, 5.23], [7.73, 4.38, 10.82], [11.86, 11.05, 11.77], [10.27, 7.73, 2.62], [7.82, 2.02, 11.86], [10.95, 3.01, 7.72], [2.04, 5.68, 6.11], [4.3, 8.32, 0.28], [6.28, 8.58, 1.82], [1.52, 2.49, 8.06], [11.15, 0.21, 9.55], [3.44, 3.62, 5.27], [3.31, 4.18, 7.58], [4.24, 5.92, 4.62], [7.79, 6.6, 2.29], [3.98, 1.25, 10.07], [9.03, 0.14, 7.11], [9.49, 4.7, 2.99], [7.8, 4.51, 8.34], [2.67, 6.18, 8.9]], "Ta": [[9.88, 7.1, 7.27], [5.82, 4.33, 6.1], [5.88, 10.42, 4.03], [7.6, 3.31, 4.13], [10.05, 0.79, 11.73], [9.39, 1.65, 2.36], [10.02, 4.96, 9.57], [0.55, 5.57, 11.05], [6.62, 11.64, 6.64], [5.16, 3.48, 0.0], [6.41, 6.53, 11.83], [7.98, 6.95, 9.84], [3.9, 11.09, 6.1], [8.0, 0.07, 9.59], [2.09, 7.98, 10.49], [3.56, 10.47, 10.8], [11.63, 6.02, 5.01], [4.23, 6.57, 7.04], [9.55, 4.52, 6.38], [4.91, 6.08, 1.95], [1.65, 0.76, 10.94], [7.58, 2.3, 6.82], [11.69, 8.32, 0.4], [2.15, 5.42, 3.54], [10.93, 8.75, 5.09], [5.46, 9.0, 6.61], [2.34, 2.35, 3.33], [4.51, 1.93, 7.49], [7.48, 4.14, 1.48], [5.2, 11.02, 8.79], [5.45, 5.02, 9.16], [9.74, 10.09, 10.66], [10.41, 9.93, 7.71], [5.21, 1.48, 4.73], [8.07, 0.23, 4.33], [7.7, 9.36, 8.52], [2.46, 8.15, 5.34], [3.01, 9.17, 8.06], [3.85, 8.58, 3.06], [8.38, 9.24, 3.26], [1.95, 3.83, 0.92], [6.52, 9.62, 11.12], [11.63, 3.43, 3.17], [0.65, 10.03, 9.55], [6.42, 2.43, 9.43], [0.68, 7.8, 7.42], [9.97, 2.09, 5.24], [8.19, 9.28, 5.83], [6.19, 7.39, 4.35], [4.89, 10.7, 1.49], [10.63, 10.68, 2.06], [2.86, 3.51, 9.96], [7.85, 11.22, 1.17], [2.32, 1.22, 5.83], [9.25, 2.42, 9.5], [6.29, 1.47, 2.16], [0.09, 0.64, 4.17], [1.99, 10.11, 1.03], [11.82, 5.84, 1.97], [3.7, 5.82, 11.24], [0.08, 2.82, 10.21], [2.69, 11.31, 3.48], [3.52, 1.18, 1.09], [4.9, 3.71, 3.12], [5.19, 7.93, 9.4], [2.22, 7.04, 1.18], [9.56, 6.04, 0.33], [8.66, 8.45, 0.62], [0.48, 1.22, 1.45], [11.6, 0.73, 7.16], [10.48, 3.55, 0.44], [0.54, 5.01, 8.14], [10.81, 7.67, 9.83], [7.1, 6.75, 7.12], [2.33, 0.05, 8.36], [5.8, 0.49, 11.42], [1.06, 10.45, 6.19], [0.76, 3.41, 5.69], [0.87, 8.49, 3.09], [8.86, 6.63, 4.62]]}}, "density": {"method": "The volume that VASP's r²SCAN gave after the learned potential's quench.", "known_error": "Against 31 measured amorphous metals it was 3% high on average, and its root-mean-square error in a change was 9%.", "g_per_cm3": 15.3}, "resistivity": {"method": "Calculated by the Kubo–Greenwood formula, in r²SCAN without spin, by our plane-wave PAW DFT code, at 500 eV on a shifted 3×3×3 mesh. The formula's delta function is broadened to a half-width of 0.1 eV at 1/e of its height. The conductivity is averaged over the axes. The structure is VASP's relaxed one, with no thermal motion, so the temperature enters only by the Fermi function. Spin–orbit coupling, localisation beyond the cell, and a real sample's impurities, voids and surfaces are left out.", "known_error": "It narrowly missed our bar on 93 measured amorphous metals with under 40% of Mn, Fe and Co. It was about 10% low on average, and the root-mean-square error of the logarithm was 26% (32% among films), against 53% for one constant. By a split made afterwards, the 71 that are based on transition metals give 21% against 28%, with 83% of clearly different pairs in the right order, where our bar is 85%. All ten that measure over 300 µΩ cm came out at 0.4 to 0.7 of that. Only one of the 93 held nitrogen, and none was a boride or phosphide of an early transition metal.", "cautions": ["Some of these results are doubtful; see the notes after them."], "at_300_k_microohm_cm": 140.0, "at_other_broadenings_microohm_cm": {"0.05 eV": 143.0, "0.2 eV": 144.0, "0.4 eV": 142.0}, "notes_on_the_results": {"cautions": ["In this cell, Bragg reflections are stronger than in most of our glasses, and such partial order can lower the resistivity.", "Among the checked alloys that were calculated at 100 to 200 µΩ cm, one constant did as well as this method (22%), so a small difference from another such alloy may not be real."]}}, "density_of_states": {"method": "Our sums over the same levels, in r²SCAN without spin, by our plane-wave PAW DFT code, each broadened by exp(−x²/s²) with s = 0.15 eV, and counting both spins.", "known_error": "It wasn't checked against measurements. A measured Sommerfeld coefficient is larger than the bare one, by the electrons' coupling to vibrations and spins.", "at_the_fermi_level_per_ev_and_atom": 0.86}, "run_times": ["r²SCAN ground state and Kubo–Greenwood sums in our DFT code (100 atoms): 383 s on 16 vCPUs (AMD EPYC)."]}